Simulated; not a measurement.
{"formula": "Sc2CoGa", "space_group": "Fm-3m", "property": "relaxed structure and formation energy", "method": {"name": "r²SCAN", "program": "dft", "known_error": "On magnetic metals in our tests, it missed measured formation enthalpies by 0.08 eV per atom and volumes by 2% on average. Its competing phases and elements may have used any of our builds. Put on one zero, their energies agreed within 0.13 meV per atom in nine of ten, but about one magnetic run in fifty ended in another state."}, "notes": ["A learned potential took the relaxation's first steps, and DFT finished it. No distortion of lower symmetry was looked for, except any that an order of spins or orbitals brings, so the crystal may be unstable against one.", "The hull is built from a list of measured and predicted phases of these elements, in the same method. Most of those were relaxed by a learned potential and then loosely by DFT, which in a few left the potential's cell as it was.", "In our tests the cohesive energies of 22 transition metals missed by 0.4 eV per atom on average, and a compound carries its elements' errors in proportion.", "The states at the Fermi level are averaged over about 0.1 eV.", "The formation energy is relative to hcp Sc (ferromagnetic in r²SCAN, unlike the real metal; the moments lower that metal by about 40 meV per Sc atom), ferromagnetic fcc Co (lower in r²SCAN than its usual form) and α-Ga.", "r²SCAN puts the magnetic metals Cr, Fe and Co too low in energy beside many of their compounds, so one that has been made can seem unstable, most of all where that element is among its competing phases. In our tests, the formation energies of CoSb, Co₂P, Zr₂Co, HfCo₂, FeGe, FeSi and Cr₃Si lay about 0.1 to 0.2 eV per atom above measured ones, but those of Pt's alloys with Cr or Fe (CrPt₃, FePt, FePt₃ and Fe₃Pt) lay about as far below.", "r²SCAN can give a metal moments that are too large, or that the real one lacks, and can choose the wrong order."], "structure": {"cell": {"a": 6.533}, "sites": [["Sc", "8c", 0.25, 0.25, 0.25], ["Co", "4a", 0, 0, 0], ["Ga", "4b", 0.5, 0.5, 0.5]], "relaxed_in": "r²SCAN", "before_relaxation": {"source": "a calculated one from the Alexandria database", "space_group": "Fm-3m", "cell": {"a": 6.497}, "sites": [["Sc", "8c", 0.25, 0.25, 0.25], ["Co", "4a", 0, 0, 0], ["Ga", "4b", 0.5, 0.5, 0.5]]}}, "values": {"formation_energy_eV_per_atom": -0.511, "energy_above_hull_meV_per_atom": 20, "cohesive_energy_eV_per_atom": 4.42, "band_gap_eV": 0.0, "states_at_fermi_level_per_eV_per_atom": 0.37, "unenhanced_sommerfeld_coefficient_mJ_per_K2_per_mol_of_atoms": 0.88, "density_g_per_cm3": 5.21, "volume_Å3_per_atom": 17.43, "magnetic_order": "antiferromagnetic", "kind_of_order_is_decided_in_this_method": true, "net_moment_μB_per_formula_unit": 0.0, "dimensions_of_bonding": 3, "is_polar": false, "nearest_neighbours_Å": {"Sc–Co": 2.83, "Sc–Ga": 2.83}, "neighbours": {"Sc": "4 Co at 2.83 Å, 4 Ga at 2.83 Å and 6 Sc at 3.27 Å", "Co": "8 Sc at 2.83 Å and 6 Ga at 3.27 Å", "Ga": "8 Sc at 2.83 Å and 6 Co at 3.27 Å"}, "lowest_mixture_of_other_formulas": [{"formula": "Sc3Co2Ga", "space_group": "P4/mmm", "share_of_atoms": 0.429, "formation_energy_eV_per_atom": -0.459, "structure_is_from": "Alexandria"}, {"formula": "Sc3Ga2", "space_group": "I4/mcm", "share_of_atoms": 0.357, "formation_energy_eV_per_atom": -0.643, "structure_is_from": "the Materials Project"}, {"formula": "Sc2Co3Ga", "space_group": "P6_3/mmc", "share_of_atoms": 0.214, "formation_energy_eV_per_atom": -0.416, "structure_is_from": "OQMD"}], "energy_above_that_mixture_meV_per_atom": 4}, "notes_on_the_results": {"notes": ["The crystal lies 20 meV per atom above another structure of this formula, one from Alexandria in space group P4/mmm. That structure has a formation energy of −0.531 eV per atom and 17.2 Å³ per atom, and is listed with 4 atoms in its primitive cell. On its own mesh of k-points, that structure's gap is zero in r²SCAN."]}, "run_times": {"relaxation_and_ground_state": ["The learned potential PET-OMat, first guess at the structure, which DFT may not use (4 atoms): 8 s on 4 vCPUs (AMD EPYC).", "r²SCAN single point, 6 runs: from 4 s (4 atoms, 8×8×8 k-mesh, light settings) to 25 s (16 atoms, 128 k-points, spin-polarised, light settings) on 4 vCPUs (AMD EPYC), summing to 61 s.", "r²SCAN single point (8 atoms, 1,728 k-points, spin-polarised): 14 s on 16 vCPUs (Intel Xeon).", "r²SCAN relaxation (4 atoms, 8×8×8 k-mesh, spin-polarised, 4 steps): 7 s on 4 vCPUs (AMD EPYC).", "r²SCAN relaxation, 2 runs (4 atoms, spin-polarised): 11 s (15×15×15 k-mesh, 4 steps) and 11 s (3,456 k-points, 2 steps) on 16 vCPUs.", "r²SCAN single point with band energies (8 atoms, 1,728 k-points, bands at 154 k-points, spin-polarised): 20 s on 16 vCPUs (AMD EPYC).", "Together these used 20 vCPU-minutes."]}}